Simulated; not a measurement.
{"material": "amorphous Ge₂₉Se₃₈Te₃₃", "family": "selector and phase-change alloys", "design": {"base": "Ge", "second": "Te", "second_percent": 33, "third": "Se", "third_percent": 38, "fourth": null, "fourth_percent": 0}, "nominal_atomic_percent": {"Ge": 29.0, "Se": 38.0, "Te": 33.0}, "method": "One cell of this glass, which learned potentials quenched from the melt and DFT then relaxed. One cell's values scatter about the glass's. The melts were cooled under a load, which was chosen to bring six trial glasses near their measured densities. So fast a quench leaves more disorder than a real glass has, and the composition may really crystallise or unmix. VASP then calculated the cells in r²SCAN+rVV10 at one k-point, without spin. A cell counts as relaxed if no force is over 0.15 eV/Å. A learned potential proposes how the ions follow a strain or a field, and directions in which it slides are pinned. That can leave one cell's modulus a fifth too high. The moduli are Voigt's averages, an upper bound. Neighbours are counted within 0.4 Å of the sum of their covalent radii but not across four-membered rings, and their means are over the atoms. The mean bond length averages each kind of bond's median. The formation energy is from the elements' crystals and molecules, whose runs had their own cutoff and k-meshes, with no correction. The electrons' responses are plain r²SCAN's. The spectrum is of independent electrons on a finer mesh, with the empty bands raised by HSE06's shift. Tauc's line is fitted where α is 100,000 to 400,000 per cm. The index is at 1550 nm, from that spectrum alone. The index leaves out the defects' absorption, below the Tauc gap or under 0.25 eV in r²SCAN. A nearly gapless cell's index can be a fifth from the others'.", "check_against_measurements": {"summary": "Against measurements on chalcogenide films and glasses, this method's mean error, and its root-mean-square error in a change, were: density 3% low and 4% (32 cases, and 1 with no value); Young's modulus 14% low and 20% (32 cases); index 7% high and 11% (18 cases); dielectric constant κ 4% high and 24% (8 cases, and 2 with no value); Tauc gap 22% low and 29% (27 cases). Over amorphous materials of all sorts, they were 1% high and 2% for 50 bond lengths, and 1% high and 13% for 53 coordination numbers. Between like materials the Tauc gap did no better than predicting no change. There were too few cases to judge dielectric constant κ. No formation energy or thermal conductivity was compared.", "properties": {"density": {"bar": "met", "least_change_taken_as_resolved": "10%"}, "Young's modulus": {"bar": "missed, with an error in a change of 20%, against a bar of 13% and 44% for predicting no change", "least_change_taken_as_resolved": "22%"}, "refractive index": {"bar": "missed, with an error in a change of 11%, against a bar of 3.5% and 22% for predicting no change", "least_change_taken_as_resolved": "13%"}, "mean bond length": {"bar": "missed, with an error in a change of 2.7% among films, against a bar of 2% and 22% for predicting no change", "least_change_taken_as_resolved": "4%"}, "mean coordination number": {"bar": "missed, with an error in a change of 13% (15% among films), against a bar of 10% and 69% for predicting no change", "least_change_taken_as_resolved": "17%"}}, "failed": {"Tauc gap, between like materials": "an error in a change of 29%, against a bar of 9% and 24% for predicting no change"}}, "atoms_in_the_cell": {"Ge": 29, "Se": 38, "Te": 33}, "density_g_per_cm3": 4.821, "youngs_modulus_gpa": 19.673, "mean_coordination": 2.62, "mean_bond_length_angstrom": 2.509, "formation_energy_ev_per_atom": -0.087, "refractive_index": 3.297, "tauc_gap_ev": 0.918, "bulk_modulus_gpa": 14.439, "shear_modulus_gpa": 7.728, "hse06_gap_between_levels_at_gamma_ev": 1.07, "failures": ["It gave no response to a field. Its Born charges missed their sum rule by over 0.1 e an atom, as a stalled run's can, and it is left out."], "structure_from_the_learned_potential": {"cubic_cell_side_angstrom": 14.739, "positions_angstrom": {"Ge": [[3.412, 0.971, 11.737], [2.979, 6.893, 7.196], [2.759, 14.387, 4.237], [7.655, 10.424, 4.706], [14.062, 10.332, 9.777], [13.365, 8.754, 13.94], [6.297, 6.084, 7.413], [14.443, 13.869, 3.778], [3.418, 9.489, 13.683], [13.442, 1.86, 10.912], [0.888, 7.606, 10.174], [11.653, 5.932, 6.283], [9.154, 2.128, 1.776], [6.774, 8.927, 12.352], [4.144, 12.81, 13.913], [11.116, 4.454, 9.558], [6.185, 12.395, 12.447], [0.331, 7.212, 4.773], [7.921, 7.096, 5.795], [11.848, 14.53, 0.972], [6.371, 0.915, 3.75], [6.182, 13.897, 5.489], [0.054, 5.249, 2.285], [11.442, 10.985, 1.061], [7.853, 5.6, 10.718], [11.73, 13.562, 9.762], [13.479, 12.24, 6.932], [0.782, 13.895, 9.468], [8.156, 13.467, 10.244]], "Se": [[10.968, 9.737, 3.042], [11.947, 13.978, 7.436], [13.725, 11.547, 1.228], [4.58, 9.445, 11.597], [1.624, 9.782, 9.522], [4.851, 7.706, 8.466], [12.665, 10.245, 7.903], [11.002, 9.653, 13.9], [4.081, 12.752, 5.486], [0.818, 0.553, 5.344], [9.918, 1.94, 4.035], [7.704, 10.845, 13.406], [13.452, 11.848, 4.631], [8.727, 9.207, 6.465], [12.823, 0.671, 2.986], [12.859, 7.792, 5.437], [1.612, 13.199, 2.529], [10.055, 12.003, 10.342], [7.404, 0.483, 1.627], [1.068, 6.003, 8.374], [11.052, 6.6, 8.507], [9.651, 5.712, 4.9], [11.33, 0.723, 11.093], [2.087, 8.542, 5.732], [13.821, 12.605, 10.819], [14.643, 1.256, 8.913], [2.284, 6.441, 11.665], [10.098, 12.937, 1.146], [9.777, 4.451, 11.509], [8.388, 0.255, 8.439], [10.769, 1.72, 0.083], [7.386, 4.417, 8.698], [8.188, 12.621, 5.39], [13.314, 4.205, 10.462], [14.575, 1.501, 12.909], [6.253, 12.057, 10.071], [1.033, 12.509, 7.58], [2.975, 13.804, 10.313]], "Te": [[10.66, 2.694, 7.721], [3.749, 5.468, 0.744], [3.987, 3.932, 9.758], [5.129, 9.784, 4.715], [5.717, 1.921, 10.896], [11.125, 6.317, 1.121], [5.954, 0.466, 7.733], [6.772, 7.103, 14.195], [12.877, 3.623, 6.364], [13.829, 13.62, 14.309], [1.922, 3.058, 11.591], [1.683, 7.548, 13.87], [5.636, 3.374, 1.081], [13.165, 8.266, 11.161], [7.684, 2.821, 4.915], [0.942, 4.689, 4.714], [3.028, 2.84, 7.37], [8.274, 4.527, 1.173], [12.347, 4.433, 2.684], [8.208, 8.163, 10.306], [1.937, 11.566, 13.508], [3.977, 1.788, 3.348], [0.29, 7.861, 2.233], [12.784, 6.06, 13.711], [6.051, 5.025, 12.487], [1.454, 3.916, 0.552], [6.017, 7.207, 3.963], [3.54, 0.514, 14.262], [4.391, 4.92, 5.862], [4.692, 9.525, 1.23], [4.981, 12.252, 1.552], [7.611, 14.62, 12.563], [8.522, 9.623, 2.367]]}}, "structure_relaxed_by_dft": {"cubic_cell_side_angstrom": 14.751, "positions_angstrom": {"Ge": [[3.433, 0.984, 11.598], [2.75, 6.789, 6.978], [2.795, 14.333, 4.279], [7.581, 10.483, 4.822], [14.096, 10.393, 9.826], [13.312, 8.81, 14.032], [6.216, 6.154, 7.358], [14.481, 13.82, 3.739], [3.443, 9.495, 13.678], [13.462, 1.794, 10.856], [0.756, 7.604, 10.268], [11.693, 5.95, 6.347], [9.165, 2.081, 1.782], [6.811, 8.941, 12.387], [4.163, 12.848, 13.887], [11.108, 4.393, 9.577], [6.159, 12.378, 12.396], [0.281, 7.533, 4.894], [8.011, 7.123, 5.906], [11.853, 14.57, 0.981], [6.39, 0.915, 3.78], [6.152, 13.941, 5.549], [0.055, 5.358, 2.491], [11.391, 11.025, 1.171], [7.833, 5.616, 10.704], [11.767, 13.508, 9.77], [13.544, 12.137, 6.891], [0.79, 13.915, 9.372], [8.219, 13.425, 10.211]], "Se": [[10.842, 9.846, 3.171], [11.973, 13.833, 7.428], [13.7, 11.582, 1.265], [4.603, 9.418, 11.595], [1.622, 9.784, 9.764], [4.671, 7.588, 8.422], [12.811, 10.127, 7.887], [10.911, 9.606, 14.095], [4.152, 12.627, 5.476], [0.803, 0.472, 5.339], [9.945, 1.791, 4.008], [7.721, 10.888, 13.41], [13.42, 11.825, 4.578], [8.877, 9.254, 6.43], [12.927, 0.678, 2.946], [12.675, 7.81, 5.271], [1.668, 13.124, 2.543], [10.123, 11.954, 10.438], [7.376, 0.442, 1.64], [0.827, 6.125, 8.478], [11.113, 6.585, 8.593], [9.687, 5.684, 4.994], [11.338, 0.685, 11.047], [1.782, 8.911, 6.046], [13.875, 12.665, 10.819], [14.625, 1.243, 8.818], [2.154, 6.43, 11.762], [10.083, 13.003, 1.212], [9.683, 4.336, 11.474], [8.477, 0.246, 8.47], [10.765, 1.727, 0.047], [7.369, 4.495, 8.654], [8.102, 12.6, 5.763], [13.256, 4.141, 10.584], [14.678, 1.308, 12.783], [6.314, 12.009, 10.023], [1.074, 12.441, 7.563], [2.975, 13.784, 10.239]], "Te": [[10.749, 2.696, 7.673], [3.765, 5.38, 0.641], [3.958, 3.921, 9.554], [5.112, 9.654, 4.792], [5.737, 2.001, 10.814], [11.143, 6.408, 1.234], [6.01, 0.649, 7.757], [6.745, 7.135, 14.25], [13.001, 3.699, 6.408], [13.768, 13.586, 14.289], [1.932, 3.055, 11.449], [1.697, 7.56, 13.975], [5.649, 3.23, 0.971], [13.059, 8.448, 11.237], [7.756, 2.861, 4.865], [1.084, 5.029, 4.898], [3.422, 2.74, 7.093], [8.21, 4.48, 1.23], [12.384, 4.391, 2.603], [8.308, 8.159, 10.404], [1.965, 11.581, 13.526], [3.977, 1.718, 3.27], [0.172, 7.988, 2.294], [12.696, 6.153, 13.728], [5.953, 5.179, 12.439], [1.37, 3.957, 0.718], [6.298, 7.141, 3.869], [3.506, 0.552, 14.145], [4.956, 4.848, 5.422], [4.77, 9.549, 1.181], [5.073, 12.3, 1.505], [7.608, 14.584, 12.504], [8.409, 9.822, 2.432]]}}, "run_times": ["melt and quench on a learned NEP in LAMMPS, and an anneal on PET-MAD-S 1.6, 6 runs (100 atoms): 903 to 1,177 s each on 4 vCPUs (AMD EPYC).", "r²SCAN+rVV10 relaxation in VASP, 6 runs (100 atoms): 433 to 1,400 s each on 16 vCPUs (AMD EPYC, Intel Xeon).", "r²SCAN response to a field in VASP, 4 runs (100 atoms): 3,098 to 6,825 s each on 16 vCPUs (AMD EPYC, Intel Xeon).", "r²SCAN+rVV10 force constants in VASP, 2 runs (100 atoms): 375 to 808 s each on 16 vCPUs (AMD EPYC).", "r²SCAN+rVV10 elastic constants in VASP, 6 runs (100 atoms): 891 to 2,380 s each on 16 vCPUs (AMD EPYC).", "HSE06 levels in VASP, 4 runs (100 atoms): 205 to 265 s each on 16 vCPUs (AMD EPYC, Intel Xeon).", "r²SCAN optical spectrum in VASP, 4 runs (100 atoms): 709 to 1,191 s each on 16 vCPUs (AMD EPYC)."]}